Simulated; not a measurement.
{"formula": "Y3ScRu8", "space_group": "R3m", "property": "electric field gradients and quadrupole couplings", "method": {"name": "r²SCAN", "program": "dft", "known_error": "In our tests on 74 crystals, none a known magnet or with a U, 83 quadrupole couplings lay typically 10% from the measured ones, but small ones can be far off, and in four salts with nearly degenerate d orbitals Fe's Mössbauer splittings were mostly 1.6 to 3 times too large."}, "notes": ["The gradients are for atoms at rest. Vzz is the tensor's principal value of largest size. A coupling is the size of eQVzz/h, for the isotope's tabulated quadrupole moment Q (Stone, IAEA, INDC(NDS)-0833, 2021). A site's number counts its element's sites in the structure's order.", "The gradients are those of the magnetic state, whose order, uneven filling of the orbitals or slight distortion can give a site a gradient or an asymmetry that the structure's symmetry forbids. Where it makes a site's atoms differ, the largest is given. An NQR line leaves out the hyperfine field of that order, which would split it."], "caution": "Some of these results are doubtful; see the notes after them.", "values": {"sites": {"Y1": {"Vzz_1e21_V_per_m2": 0.76, "asymmetry": 0.0}, "Y2": {"Vzz_1e21_V_per_m2": 0.03}, "Y3": {"Vzz_1e21_V_per_m2": -0.73, "asymmetry": 0.0}, "Sc": {"Vzz_1e21_V_per_m2": -0.04, "asymmetry": 0.0, "Vzz_axis": "along c (towards a neighbouring Y)", "isotope": "45Sc", "quadrupole_coupling_size_MHz": 0.227, "highest_NQR_line_MHz": 0.049}, "Ru1": {"Vzz_1e21_V_per_m2": -2.16, "asymmetry": 0.0, "isotope": "101Ru", "quadrupole_coupling_size_MHz": 24.0, "highest_NQR_line_MHz": 7.19}, "Ru2": {"Vzz_1e21_V_per_m2": -2.07, "asymmetry": 0.0, "isotope": "101Ru", "quadrupole_coupling_size_MHz": 23.1, "highest_NQR_line_MHz": 6.92}, "Ru3": {"Vzz_1e21_V_per_m2": -1.98, "asymmetry": 0.19, "isotope": "101Ru", "quadrupole_coupling_size_MHz": 22.0, "highest_NQR_line_MHz": 6.56}, "Ru4": {"Vzz_1e21_V_per_m2": -1.83, "asymmetry": 0.43, "isotope": "101Ru", "quadrupole_coupling_size_MHz": 20.3, "highest_NQR_line_MHz": 5.9}}}, "structure": {"cell": {"a": 5.275, "c": 25.841}, "sites": [["Y", "3a", 0, 0, 0], ["Y", "3a", 0, 0, 0.1258], ["Y", "3a", 0, 0, 0.5014], ["Sc", "3a", 0, 0, 0.6254], ["Ru", "3a", 0, 0, 0.3137], ["Ru", "3a", 0, 0, 0.8139], ["Ru", "9b", 0.1657, 0.8343, 0.8983], ["Ru", "9b", 0.1695, 0.8305, 0.3948]], "relaxed_in": "r²SCAN", "starting_structure": "a calculated one from the Alexandria database"}, "ground_state": {"method": "r²SCAN", "program": "dft", "energy_above_hull_meV_per_atom": 37, "magnetic_order": "ferromagnetic", "kind_of_order_is_decided_in_this_method": false}, "notes_on_the_results": {"notes": ["At Y1, Y2, Y3, Ru1, Ru2, Ru3 and Ru4, a coarser mesh of k-points may change the gradient by up to a quarter, or by 0.04 × 10²¹ V/m² where it is small.", "At Y2 the asymmetry comes out as 0.00. Only Vzz is given as a value, and it shows only that the gradient is near zero, since in a metal so small a one may be mostly the k-mesh's noise.", "The remaining notes are on the crystal's structure and ground state.", "The magnetic order is undecided, since the lowest states are too close to rank with confidence. DFT often gives a metal weak moments that the real one lacks, so this one's may not be real."]}, "run_times": {"this_property": ["r²SCAN single point with electric field gradients, 2 runs (12 atoms, spin-polarised): 48 s (500 k-points) and 1.7 min (864 k-points) on 16 vCPUs (AMD EPYC)."]}}